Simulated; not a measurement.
{"formula": "Zr3Co2CuAl3", "space_group": "P-62m", "property": "surface energy and work function", "of": {"face": "(1 1 -2 0)", "terminations": ["Al, with 2 Zr at 0.38 Å beneath it as cut", "2 Al, with Co2Cu at 0.91 Å beneath it as cut"]}, "method": {"name": "r²SCAN on a slab", "program": "dft", "known_error": "In our r²SCAN tests on four faces of Fe and Ni, work functions were 0.25 to 1.0 eV too low, and Fe's mean surface energy matched measurement; other magnets' are untested."}, "notes": ["The slab was started in the crystal's magnetic order, and no other was tried at the face.", "The surface stress is rough: in our test on one face of a metal, it went from 0.8 to 1.9 N/m with the mesh and the thickness.", "The moments are sizes, for each element's outermost atoms, however deep those lie. Each is within a sphere whose radius is about 0.4 of its atom's shortest bond, so a change in that bond at the face changes the value by that alone.", "The cut breaks 24.4 Zr–Al (2.90 to 3.02 Å), 9.8 Co–Al (2.66 Å), 9.8 Zr–Co (2.72 Å) and 2.4 Zr–Cu (2.88 Å) bonds per nm², for the two new faces together.", "The slab's two sides differ, so its energy and stress are their means, and any pair of numbers is in the order of the terminations.", "The slab is bare and stoichiometric. A learned potential (PET-OMat) chose its cut and starting positions, from which r²SCAN relaxed it, with its middle held. A reconstruction may have been missed, and no other thickness was tried.", "The remaining notes are on the crystal's structure and ground state.", "r²SCAN can give a metal moments that are too large, or that the real one lacks, and can choose the wrong order."], "values": {"mean_surface_energy_J_per_m2": 2.19, "work_function_eV": [3.78, 4.06], "mean_tensile_surface_stress_averaged_over_directions_N_per_m": 1.9, "outer_atoms_move_out_from_slab_middle_A": [{"Al": -0.02}, {"Al": -0.15}], "moment_within_spheres_of_topmost_atoms_μB": [{"Co": 1.05}, {"Co": 1.35}], "their_moment_within_spheres_in_the_crystal_μB": [{"Co": 1.22}, {"Co": 1.22}]}, "structure": {"cell": {"a": 7.062, "c": 3.348}, "sites": [["Zr", "3f", 0.4072, 0, 0], ["Co", "2d", "1/3", "2/3", 0.5], ["Cu", "1a", 0, 0, 0], ["Al", "3g", 0.7426, 0, 0.5]], "relaxed_in": "r²SCAN", "starting_structure": "a calculated one from the Open Quantum Materials Database", "slab": {"atoms": 27, "thickness_A": 10.6, "surface_cell": {"a": 3.35, "b": 12.23, "gamma": 90.0}}}, "ground_state": {"method": "r²SCAN", "program": "dft", "energy_above_hull_meV_per_atom": 0, "magnetic_order": "antiferromagnetic"}, "notes_on_the_results": {"notes": ["Another cut of this face gives 2.27 J/m², as the mean of its two sides."]}, "run_times": {"this_property": ["The learned potential PET-OMat, first guess at the structure, which DFT may not use (9 atoms): 10 s on 4 vCPUs (AMD EPYC).", "The learned potential PET-OMat, screening and relaxations of candidate slabs, 3 runs (at most 96 atoms): from 53 s (1 face) to 3.4 min (9 faces) on 16 vCPUs (AMD EPYC), summing to 5.4 min.", "r²SCAN relaxation in a fixed cell, 5 runs (spin-polarised, cell with vacuum): from 2.6 min (27 atoms, 33 k-points, 6 steps) to 4.8 min (45 atoms, 25 k-points, 6 steps) on 16 vCPUs, summing to 19 min.", "r²SCAN single point, 9 runs (spin-polarised): from 84 s (9 atoms, 1,496 k-points) to 7.5 min (45 atoms, 49 k-points, cell with vacuum) on 16 vCPUs, summing to 28 min.", "Together these used 14 vCPU-hours.", "These runs were for 5 cuts of its faces together."]}}